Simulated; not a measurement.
{"formula": "Y2Pt4ZnSi3", "space_group": "P-4m2", "property": "relaxed structure and formation energy", "method": {"name": "r²SCAN", "program": "our DFT code", "known_error": "On alloys and other crystals with few anions or none in our tests, it missed measured formation enthalpies by 0.05 eV per atom and volumes by 1.5% on average. Its competing phases and elements may have used any of our builds. Put on one zero, their energies agreed within 0.13 meV per atom in nine of ten, but about one magnetic run in fifty ended in another state."}, "notes": ["A learned potential took the relaxation's first steps, and DFT finished it. No distortion of lower symmetry was looked for, except any that an order of spins or orbitals brings, so the crystal may be unstable against one.", "The values with spin–orbit coupling rest on a further run, with no atom moved. All the others leave it out. In our tests on six compounds, our DFT code and VASP differed by 0.01 eV per atom on average in the coupling's effect on the formation energy.", "The hull is built from a list of measured and predicted phases of these elements, in the same method. Most of those were relaxed by a learned potential and then loosely by DFT, which in a few left the potential's cell as it was.", "In our tests the cohesive energies of 22 transition metals missed by 0.4 eV per atom on average, and a compound carries its elements' errors in proportion.", "The states at the Fermi level are averaged over about 0.1 eV.", "A label such as Pt1 counts that element's sites, in the structure's order.", "The formation energy is relative to hcp Y (ferromagnetic in r²SCAN, unlike the real metal; the moments lower that metal by about 40 meV per Y atom), fcc Pt, hcp Zn and diamond Si.", "Our list of phases has no other structure of this formula, so none was compared."], "values": {"formation_energy_eV_per_atom": -1.118, "energy_above_hull_meV_per_atom": 0, "cohesive_energy_eV_per_atom": 5.76, "band_gap_eV": 0.0, "states_at_fermi_level_per_eV_per_atom": 0.44, "unenhanced_sommerfeld_coefficient_mJ_per_K2_per_mol_of_atoms": 1.04, "density_g_per_cm3": 10.6, "volume_Å3_per_atom": 17.36, "magnetic_order": "none", "formation_energy_with_spin_orbit_eV_per_atom": -1.104, "band_gap_with_spin_orbit_eV": 0.0, "states_at_fermi_level_with_spin_orbit_per_eV_per_atom": 0.45, "dimensions_of_bonding": 3, "is_polar": false, "nearest_neighbours_Å": {"Pt–Si": 2.33, "Pt–Zn": 2.49, "Y–Pt": 3.14}, "neighbours": {"Y": "8 Pt (4 at 3.14 and 4 at 3.28 Å), 6 Si (4 at 3.19 and 2 at 3.23 Å) and 2 Zn at 3.23 Å [1 more Si at 3.85 Å]", "Pt1 and Pt2": "4 Si at 2.46 Å, 4 Pt at 2.94 Å and 4 Y at 3.28 Å", "Pt3": "3 Si (1 at 2.33 and 2 at 2.49 Å), 2 Zn at 2.49 Å and 4 Y at 3.14 Å", "Zn": "4 Pt at 2.49 Å, 4 Si at 2.94 Å and 4 Y at 3.23 Å [distorted cuboctahedron]", "Si1": "4 Pt at 2.49 Å, 4 Zn at 2.94 Å and 4 Y at 3.23 Å [distorted cuboctahedron]", "Si2": "5 Pt (1 at 2.33 and 4 at 2.46 Å) and 4 Y at 3.19 Å"}, "shortest_distances_of_other_pairs_Å": {"Si–Si": 3.95}, "lowest_mixture_of_other_formulas": [{"formula": "YPt2Si2", "space_group": "P4/nmm", "share_of_atoms": 0.5, "formation_energy_eV_per_atom": -1.167, "structure_is_from": "the Materials Project"}, {"formula": "Y2Pt3Si2", "space_group": "Pbam", "share_of_atoms": 0.35, "formation_energy_eV_per_atom": -1.297, "structure_is_by_analogy": true}, {"formula": "PtZn2", "space_group": "Cmcm", "share_of_atoms": 0.15, "formation_energy_eV_per_atom": -0.512, "structure_is_from": "Alexandria"}], "energy_above_that_mixture_meV_per_atom": -4}, "structure": {"cell": {"a": 4.162, "c": 10.019}, "sites": [["Y", "2g", 0, 0.5, 0.2534], ["Pt", "1a", 0, 0, 0], ["Pt", "1b", 0.5, 0.5, 0], ["Pt", "2g", 0, 0.5, 0.6363], ["Zn", "1c", 0.5, 0.5, 0.5], ["Si", "1d", 0, 0, 0.5], ["Si", "2g", 0, 0.5, 0.8688]], "relaxed_in": "r²SCAN", "before_relaxation": {"source": "a calculated one from the Alexandria database", "space_group": "P-4m2", "cell": {"a": 4.191, "c": 10.07}, "sites": [["Y", "2g", 0, 0.5, 0.2532], ["Pt", "1a", 0, 0, 0], ["Pt", "1b", 0.5, 0.5, 0], ["Pt", "2g", 0, 0.5, 0.6369], ["Zn", "1c", 0.5, 0.5, 0.5], ["Si", "1d", 0, 0, 0.5], ["Si", "2g", 0, 0.5, 0.869]]}}, "notes_on_the_results": {"notes": ["The relaxed crystal is itself among the listed phases, one from Alexandria.", "No lower state came from starting with parallel or opposed spins."]}, "run_times": {"relaxation_and_ground_state": ["The learned potential PET-MAD, first guess at the structure, which DFT may not use (10 atoms): 9 s on 4 vCPUs (AMD EPYC).", "Our DFT code, r²SCAN single point, 10 runs: from 9 s (10 atoms, 196 k-points, light settings) to 39 s (20 atoms, 98 k-points, spin-polarised, light settings) on 4 vCPUs (AMD EPYC), summing to 2.8 min.", "Our DFT code, r²SCAN single point, 2 runs (20 atoms, spin-polarised, light settings): 23 s (108 k-points) and 26 s (128 k-points) on 16 vCPUs (AMD EPYC).", "Our DFT code, r²SCAN relaxation, 2 runs (10 atoms, 5 steps): 10 s (256 k-points) and 13 s (486 k-points) on 16 vCPUs (AMD EPYC).", "Our DFT code, r²SCAN single point with band energies (10 atoms, 256 k-points, bands at 126 k-points): 14 s on 16 vCPUs (AMD EPYC).", "Our DFT code, r²SCAN single point with density of states (10 atoms, 147 k-points, 1,176-point k-mesh for the density of states): 18 s on 4 vCPUs (AMD EPYC).", "Our DFT code, r²SCAN+SOC single point with density of states (10 atoms, 147 k-points, 1,176-point k-mesh for the density of states): 28 s on 16 vCPUs (AMD EPYC).", "Together these used 44 vCPU-minutes."]}}